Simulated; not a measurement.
{"formula": "MnMoO4", "space_group": "C2/m", "property": "relaxed structure and ground state", "method": {"name": "PBE0", "program": "dft", "in_general": "The crystal is relaxed with density functional theory in a plane-wave PAW code, using PBE0, a hybrid functional with a quarter of exact exchange, with spin. DFT starts from a learned potential's guess (PET-MAD or PET-OMat) where that lies near the starting structure, and from the starting structure too where the guess goes far. A few collinear magnetic orders are tried wherever a moment survives, and the relaxation keeps the starting symmetry unless such an order lowers it. All this is at 0 K, for perfectly ordered crystals, without zero-point energy, spin–orbit coupling, a Hubbard U or long-range dispersion forces. Here r²SCAN relaxes each crystal first and searches its magnetic orders. PBE0 then relaxes it again on a coarser k-mesh, and its energy is corrected to the usual mesh by the change that r²SCAN shows between the two. In HSE06, where we tested it, that leaves an error of about 2 meV per atom in an insulator, and up to 20 in a metal. Where both functionals give a crystal no moments and a gap of over 0.15 eV, and r²SCAN shows that the coarser mesh displaces its structure, that is corrected in the same way."}, "structure": {"cell": {"a": 10.529, "b": 9.561, "c": 7.157, "beta": 105.81}, "sites": [["Mn", "4g", 0, 0.1844, 0], ["Mn", "4i", 0.206, 0, 0.3635], ["Mo", "4h", 0, 0.2518, 0.5], ["Mo", "4i", 0.2709, 0, 0.9061], ["O", "4i", 0.1433, 0, 0.0359], ["O", "4i", 0.2032, 0, 0.6551], ["O", "8j", 0.042, 0.1543, 0.3115], ["O", "8j", 0.1358, 0.3499, 0.0308], ["O", "8j", 0.1359, 0.3545, 0.6049]], "relaxed_in": "PBE0", "starting_structure": "a measured one from the Crystallography Open Database", "before_relaxation": {"space_group": "C2/m", "cell": {"a": 10.469, "b": 9.516, "c": 7.143, "beta": 106.28}, "sites": [["Mn", "4g", 0, 0.183, 0], ["Mn", "4i", 0.2047, 0, 0.3613], ["Mo", "4h", 0, 0.2516, 0.5], ["Mo", "4i", 0.2707, 0, 0.905], ["O", "4i", 0.1413, 0, 0.0365], ["O", "4i", 0.2029, 0, 0.6534], ["O", "8j", 0.0416, 0.1545, 0.3096], ["O", "8j", 0.1355, 0.3496, 0.0302], ["O", "8j", 0.1369, 0.3548, 0.6083]]}}, "values": {"volume_Å3_per_atom": 14.44, "density_g_per_cm3": 4.12, "formation_energy_eV_per_atom": -2.041, "band_gap_eV": 4.57, "least_direct_gap_eV": 4.57, "magnetic_order": "antiferromagnetic", "net_spin_moment_μB_per_formula_unit": 0.0, "largest_atomic_spin_moment_μB": 4.2}, "measured": ["Measured at an unlisted temperature: a = 10.469 Å, b = 9.516 Å, c = 7.143 Å and β = 106.28° (Abrahams and Reddy, Journal of Chemical Physics 43, 2533, 1965; COD 1527061). The relaxed volume is 1.5% larger. In the measured cell, the relaxed fractional coordinates put every atom within 0.03 Å of its measured place."], "notes_on_the_results": {"notes": ["Relaxed MnMoO₄: space group C2/m, 24 atoms in the primitive cell, 14.44 Å³ per atom, 4.12 g/cm³", "Neighbours: Mn1 and Mn2 have 6 O at 2.10 to 2.29 Å [MnO₆ octahedron, angles 79 to 99°]. Mo1 and Mo2 have 4 O at 1.73 to 1.83 Å [MoO₄ tetrahedron, angles 106 to 117°]. O1 has 1 Mo at 1.83 Å and 3 Mn (1 at 2.26 and 2 at 2.29 Å). O2, O4 and O5 have 1 Mo at 1.73 to 1.74 Å and 1 Mn at 2.10 to 2.13 Å (Mo–O–Mn 156 to 167°). O3 has 1 Mo at 1.79 Å and 2 Mn at 2.17 and 2.22 Å. The shortest Mn–Mn distance is 3.39 Å and Mn–Mo 3.52 Å.", "Formation energy: −2.041 eV per atom, from antiferromagnetic δ-Mn (space group Im-3m, not its usual form), bcc Mo (space group Im-3m) and O₂ molecules.", "Magnetism: antiferromagnetic, with no net moment. Spins are parallel out to 5.15 Å, and opposed in all of the Mn2–Mn2 pairs at 5.22 Å and in all of the Mn1–Mn1 pairs at 5.41 Å. The moments within atomic spheres, whose radii are about 0.4 of each atom's shortest bond and so grow with it, are Mn1 ±4.20, Mn2 ±4.19, O1 ±0.03 μB. r²SCAN searched the magnetic orders from 22 collinear starts, and its best with opposed spins was then relaxed in PBE0, as were parallel spins. In PBE0 it lies 5.2 meV per Mn below them. In r²SCAN itself, the best order with opposed spins lies 12.9 meV per Mn below parallel spins.", "r²SCAN had relaxed the crystal to 14.14 Å³ per atom.", "Band gap (PBE0): 4.57 eV, direct. That is in the zone of the magnetic cell, which is twice as large as the crystal's primitive cell and folds its bands. On this structure r²SCAN's gap is 2.30 eV, and its least direct gap is 2.31 eV."]}, "run_times": {"this_calculation": ["The learned potential PET-OMat, first guess at the structure, which DFT may not use (24 atoms): 8 s on 4 vCPUs (AMD EPYC).", "r²SCAN single point, 27 runs (spin-polarised): from 8 s (48 atoms, 9 k-points, light settings) to 72 s (48 atoms, 72 k-points) on 16 vCPUs, summing to 10 min.", "r²SCAN single point, 7 runs (24 atoms, spin-polarised): from 18 s to 33 s (both of those: 18 k-points, light settings) on 4 vCPUs (Intel Xeon), summing to 2.7 min.", "r²SCAN relaxation (24 atoms, 32 k-points, spin-polarised, 6 steps): 31 s on 16 vCPUs (Intel Xeon).", "PBE0 single point (48 atoms, 9 k-points, spin-polarised): 71 s on 32 vCPUs (AMD EPYC).", "PBE0 single point (24 atoms, 18 k-points, spin-polarised): 70 s on 16 vCPUs (Intel Xeon).", "PBEsol+U single point, 2 runs (spin-polarised): 12 s (24 atoms, 9 k-points) and 25 s (48 atoms, 4 k-points) on 4 vCPUs (Intel Xeon).", "PBE0 single point (48 atoms, 9 k-points, spin-polarised): 8.1 min on 32 vCPUs (AMD EPYC).", "PBE0 single point (24 atoms, 18 k-points, spin-polarised): 2.2 min on 16 vCPUs (AMD EPYC).", "PBE0 relaxation (48 atoms, 9 k-points, spin-polarised, 6 steps): 4.6 min on 32 vCPUs (AMD EPYC).", "PBE0 relaxation (24 atoms, 18 k-points, spin-polarised, 6 steps): 2.3 min on 16 vCPUs (AMD EPYC).", "r²SCAN single point with band energies, 2 runs (48 atoms, 60 k-points, spin-polarised): 69 s (bands at 26 k-points) and 1.9 min (bands at 51 k-points) on 16 vCPUs (AMD EPYC).", "PBE0 single point with band energies (48 atoms, 16 k-points, bands at 2 k-points, spin-polarised): 97 s on 32 vCPUs (AMD EPYC).", "Together these used 14 vCPU-hours."]}}